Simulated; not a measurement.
{"formula": "Tl2BeSnSe4", "space_group": "I-4", "property": "band gap", "method": {"name": "HSE06, without phonons or spin–orbit coupling, but for the values that name the coupling", "program": "dft", "known_error": "In our tests on 56 compounds of Tl, Pb or Bi, HSE06 without spin–orbit coupling missed the measured gap by 0.5 eV on average, and was usually too wide."}, "notes": ["HSE06's band edges were sought on its k-mesh, at points where the ground state's bands lie at or near their edges, and where its own levels pointed to a narrower gap. So a place that symmetry doesn't fix is usually taken from those bands, and is only rough.", "The change that spin–orbit coupling makes to the gap is from HSE06 made self-consistent with it.", "In our tests on 16 gaps under 4 eV, HSE06 with the coupling was 0.2 eV narrower than measured on average, and it can be 1 eV narrower in an ionic crystal.", "Coordinates of k are in the reciprocal axes of the conventional cell."], "values": {"band_gap_eV": 1.98, "gap_type": "indirect", "valence_top_at": "near k = (0, 0, 0.69)", "conduction_bottom_at": "near k = (0.36, 0.31, 0.43)", "least_direct_gap_eV": 2.41, "least_direct_gap_at": "near k = (0, 0, 0.8)", "band_gap_with_spin_orbit_eV": 1.76, "least_direct_gap_with_spin_orbit_eV": 2.24}, "structure": {"cell": {"a": 7.267, "c": 8.278}, "sites": [["Tl", "2a", 0, 0, 0], ["Tl", "2c", 0, 0.5, 0.25], ["Be", "2b", 0, 0, 0.5], ["Sn", "2d", 0, 0.5, 0.75], ["Se", "8g", 0.1601, 0.2334, 0.6069]], "relaxed_in": "r²SCAN+rVV10", "starting_structure": "a calculated one from the Alexandria database"}, "ground_state": {"method": "r²SCAN+rVV10", "program": "dft", "energy_above_hull_meV_per_atom": 59, "band_gap_eV": 1.62, "band_gap_with_spin_orbit_eV": 1.44, "magnetic_order": "none"}, "run_times": {"this_property": ["HSE06 single point with band energies, 2 runs (8 atoms): 18 s (16 k-points, bands at 4 k-points) and 33 s (4×4×4 k-mesh, bands at 5 k-points) on 16 vCPUs (Intel Xeon).", "HSE06+SOC single point with band energies (8 atoms, 16 k-points, bands at 4 k-points): 2.3 min on 16 vCPUs (Intel Xeon).", "Together these used 50 vCPU-minutes."]}}